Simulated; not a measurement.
{"formula": "Ti3Ru4Zn", "space_group": "P4/mmm", "property": "Bader charges", "method": {"name": "r²SCAN, with Bader's analysis of the density", "program": "our DFT code", "known_error": "In our tests on over 100 crystals, our DFT code's and VASP's mean charges of an element differed by 0.01 e in the median, and by about 0.3 e at most, in perchlorates, where our DFT code's match a calculation with all the electrons."}, "notes": ["Sites are numbered by element in the order of the structure's list, and are given only where an element's atoms differ by 0.05 e or more.", "A Bader charge is not an oxidation state: in a salt it's usually smaller, and in an alloy it also counts how the atoms share the space.", "Our own script averages the atoms' charges, and gives any maximum of the density on a bond between two like atoms of a non-metal or metalloid to those atoms.", "Electrons between the atoms, as in an electride, count as an atom's unless the density has a maximum there."], "values": {"mean_charges_e": {"Ti": 1.45, "Ru": -1.14, "Zn": 0.24}, "charges_of_unlike_sites_e": {"Ru1": -1.35, "Ru2": -0.94}, "mean_basin_volumes_Å3": {"Ti": 9.0, "Ru": 18.7, "Zn": 11.3}}, "structure": {"cell": {"a": 3.065, "c": 12.042}, "sites": [["Ti", "1a", 0, 0, 0], ["Ti", "2g", 0, 0, 0.2584], ["Ru", "2h", 0.5, 0.5, 0.1254], ["Ru", "2h", 0.5, 0.5, 0.3749], ["Zn", "1b", 0, 0, 0.5]], "relaxed_in": "r²SCAN", "starting_structure": "a calculated one from the Alexandria database"}, "ground_state": {"method": "r²SCAN", "program": "our DFT code", "energy_above_hull_meV_per_atom": 8, "magnetic_order": "none"}, "run_times": {"this_property": ["Our DFT code, r²SCAN single point with Bader charges (8 atoms, 768 k-points): 37 s on 4 vCPUs (Intel Xeon)."]}}